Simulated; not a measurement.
{"formula": "Ca3Pd3Al8", "space_group": "C2/m", "property": "plasma frequency and Fermi velocity", "method": {"name": "r²SCAN", "program": "The DFT code and BoltzTraP2 26.3.1", "known_error": "In our tests on 28 metals, its plasma frequencies missed the measured ones by 13% in the median and were mostly too high, most of all in the magnets Fe and FeSn, at 1.7 and 2.6 times the measured."}, "notes": ["BoltzTraP2 interpolated the bands from 1566 irreducible k-points. The sums over the Fermi surface are at 300 K, without spin–orbit coupling. The plasma frequency is Drude's, unscreened. All electrons are taken to have one mean free path λ, which isn't calculated. Correlations that make electrons heavier are left out."], "values": {"plasma_frequency_eV": 3.36, "rms_fermi_velocity_1e5_m_per_s": 5.66, "resistivity_times_mean_free_path_1e-16_ohm_m2": 26.7, "lowest_plasma_frequency_eV": 2.17, "highest_plasma_frequency_eV": 4.54, "resistivity_times_mean_free_path_along_best_axis_1e-16_ohm_m2": 15.0, "resistivity_times_mean_free_path_along_worst_axis_1e-16_ohm_m2": 57.0}, "structure": {"cell": {"a": 15.733, "b": 4.44, "c": 9.014, "beta": 123.37}, "sites": [["Ca", "2a", 0, 0, 0], ["Ca", "4i", 0.2877, 0, 0.2976], ["Pd", "2c", 0, 0, 0.5], ["Pd", "4i", 0.3345, 0, 0.0011], ["Al", "4i", 0.1344, 0, 0.4231], ["Al", "4i", 0.1394, 0, 0.8428], ["Al", "4i", 0.3446, 0, 0.7225], ["Al", "4i", 0.4951, 0, 0.325]], "relaxed_in": "r²SCAN", "starting_structure": "a calculated one from the Alexandria database"}, "ground_state": {"method": "r²SCAN", "program": "dft", "energy_above_hull_meV_per_atom": 67, "magnetic_order": "none"}, "notes_on_the_results": {"notes": ["The plasma frequency is 4.54 eV along b, 2.93 at 15° from the normal to the ab plane and 2.17 at 15° from a, with a root mean square of 3.36. On their own k-mesh, these sums have 0.25 states per eV and atom at the Fermi level.", "The resistivity times λ is 15.0 × 10⁻¹⁶ Ω m² along b, 35.6 at 12° from the normal to the ab plane and 57.0 at 12° from a, with a harmonic mean of 26.7."]}, "run_times": {"this_property": ["r²SCAN single point with band energies, 8 runs (14 atoms, 189 k-points): from 10 s (bands at 85 k-points) to 25 s (bands at 320 k-points) on 16 vCPUs (AMD EPYC), summing to 2.9 min.", "BoltzTraP2, band interpolation and Boltzmann transport, 4 runs (14 atoms, 7 bands): from 3 s (85 irreducible k-points) to 12 s (1,566 irreducible k-points) on 4 vCPUs (AMD EPYC), summing to 24 s.", "Together these used 47 vCPU-minutes."]}}